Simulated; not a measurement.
{"formula": "Mn6O5F7", "space_group": "P1", "property": "electric field gradients and quadrupole couplings", "method": {"name": "r²SCAN+U (U = 1.7 eV on Mn)", "program": "dft", "known_error": "In our tests on 74 crystals, none a known magnet or with a U, 83 quadrupole couplings lay typically 10% from the measured ones, but small ones can be far off, and in four salts with nearly degenerate d orbitals Fe's Mössbauer splittings were mostly 1.6 to 3 times too large."}, "notes": ["The gradients are for atoms at rest. Vzz is the tensor's principal value of largest size. A coupling is the size of eQVzz/h, for the isotope's tabulated quadrupole moment Q (Stone, IAEA, INDC(NDS)-0833, 2021). A site's number counts its element's sites in the structure's order.", "The gradients are those of the magnetic state, whose order, uneven filling of the orbitals or slight distortion can give a site a gradient or an asymmetry that the structure's symmetry forbids. Where it makes a site's atoms differ, the largest is given. An NQR line leaves out the hyperfine field of that order, which would split it.", "The remaining notes are on the crystal's structure and ground state.", "r²SCAN+U can choose the wrong magnetic order, or give one to a crystal that really has none."], "caution": "Some of these results are doubtful; see the notes after them.", "structure": {"cell": {"a": 5.52, "b": 5.646, "c": 7.182, "alpha": 74.25, "beta": 74.67, "gamma": 72.33}, "sites": [["Mn", "1a", 0, 0, 0], ["Mn", "1a", 0.0057, 0.0293, 0.4928], ["Mn", "1a", 0.3688, 0.2831, 0.138], ["Mn", "1a", 0.403, 0.3408, 0.6629], ["Mn", "1a", 0.694, 0.6602, 0.3197], ["Mn", "1a", 0.7032, 0.6735, 0.8237], ["O", "1a", 0.1031, 0.094, 0.2073], ["O", "1a", 0.4973, 0.4389, 0.8537], ["O", "1a", 0.6619, 0.9898, 0.1558], ["O", "1a", 0.7267, 0.3309, 0.4911], ["O", "1a", 0.9105, 0.9105, 0.7828], ["F", "1a", 0.0323, 0.3815, 0.8134], ["F", "1a", 0.0821, 0.6039, 0.1604], ["F", "1a", 0.2876, 0.235, 0.4692], ["F", "1a", 0.3025, 0.7225, 0.4897], ["F", "1a", 0.3745, 0.9637, 0.8463], ["F", "1a", 0.6109, 0.5338, 0.1267], ["F", "1a", 0.7624, 0.7821, 0.5248]], "relaxed_in": "r²SCAN+U (U = 1.7 eV on Mn)", "starting_structure": "a calculated one from the Materials Project"}, "values": {"sites": {"Mn1": {"Vzz_1e21_V_per_m2": -2.81, "asymmetry": 0.67, "Vzz_axis": "towards a neighbouring O", "isotope": "55Mn", "quadrupole_coupling_size_MHz": 22.5, "highest_NQR_line_MHz": 6.28}, "Mn2": {"Vzz_1e21_V_per_m2": 1.03, "asymmetry": 0.87, "Vzz_axis": "at 82° to its shortest bond (to O)", "isotope": "55Mn", "quadrupole_coupling_size_MHz": 8.19, "highest_NQR_line_MHz": 2.21}, "Mn3": {"Vzz_1e21_V_per_m2": 2.71, "asymmetry": 0.93, "Vzz_axis": "at 88° to its shortest bond (to O)", "isotope": "55Mn", "quadrupole_coupling_size_MHz": 21.7, "highest_NQR_line_MHz": 5.79}, "Mn4": {"Vzz_1e21_V_per_m2": -1.12, "asymmetry": 0.84, "Vzz_axis": "at 21° to its shortest bond (to O)", "isotope": "55Mn", "quadrupole_coupling_size_MHz": 8.97, "highest_NQR_line_MHz": 2.44}, "Mn5": {"Vzz_1e21_V_per_m2": 1.47, "asymmetry": 0.41, "Vzz_axis": "at 76° to its shortest bond (to O)", "isotope": "55Mn", "quadrupole_coupling_size_MHz": 11.7, "highest_NQR_line_MHz": 3.41}, "Mn6": {"Vzz_1e21_V_per_m2": 2.66, "asymmetry": 0.76, "Vzz_axis": "at 54° to its shortest bond (to O)", "isotope": "55Mn", "quadrupole_coupling_size_MHz": 21.2, "highest_NQR_line_MHz": 5.84}, "O1": {"Vzz_1e21_V_per_m2": -10.6, "asymmetry": 0.25, "isotope": "17O", "quadrupole_coupling_size_MHz": 6.55, "highest_NQR_line_MHz": 1.94}, "O2": {"Vzz_1e21_V_per_m2": -10.1, "asymmetry": 0.26, "isotope": "17O", "quadrupole_coupling_size_MHz": 6.24, "highest_NQR_line_MHz": 1.85}, "O3": {"Vzz_1e21_V_per_m2": -11.2, "asymmetry": 0.18, "isotope": "17O", "quadrupole_coupling_size_MHz": 6.92, "highest_NQR_line_MHz": 2.06}, "O4": {"Vzz_1e21_V_per_m2": -10.9, "asymmetry": 0.15, "isotope": "17O", "quadrupole_coupling_size_MHz": 6.77, "highest_NQR_line_MHz": 2.02}, "O5": {"Vzz_1e21_V_per_m2": -10.3, "asymmetry": 0.07, "isotope": "17O", "quadrupole_coupling_size_MHz": 6.36, "highest_NQR_line_MHz": 1.91}, "F1": {"Vzz_1e21_V_per_m2": -7.85, "asymmetry": 0.86}, "F2": {"Vzz_1e21_V_per_m2": 7.27, "asymmetry": 0.9}, "F3": {"Vzz_1e21_V_per_m2": 8.62, "asymmetry": 0.75}, "F4": {"Vzz_1e21_V_per_m2": 8.44, "asymmetry": 0.8}, "F5": {"Vzz_1e21_V_per_m2": -7.84, "asymmetry": 0.81}, "F6": {"Vzz_1e21_V_per_m2": -7.8, "asymmetry": 0.55}, "F7": {"Vzz_1e21_V_per_m2": -7.35, "asymmetry": 0.96}}}, "ground_state": {"method": "r²SCAN+U", "program": "dft", "energy_above_hull_meV_per_atom": 43, "magnetic_order": "ferromagnetic", "kind_of_order_is_decided_in_this_method": false}, "notes_on_the_results": {"notes": ["By Löwdin's projections, Mn1's d orbitals hold 5.01 electrons, and dxy + dx²−y² − (dxz + dyz)/2 − dz² is +0.13, with z along the axis of Vzz; Mn3's d orbitals hold 5.04 electrons, and dxy + dx²−y² − (dxz + dyz)/2 − dz² is −0.13, with z along the axis of Vzz; Mn6's d orbitals hold 4.98 electrons, and dxy + dx²−y² − (dxz + dyz)/2 − dz² is +0.04, with z along the axis of Vzz. These counts move charge from anions to cations, so they compare only between sites with like neighbours, and to about 0.03 electron. A positive imbalance makes Vzz more positive, but uneven p orbitals, which aren't counted, often outweigh it.", "At O1, O2, O3, O4, O5, F1, F2, F3, F4, F5, F6 and F7, a coarser mesh of k-points may change the gradient by up to a quarter, or by 0.04 × 10²¹ V/m² where it is small.", "Where the asymmetry is near 1, Vzz's sign and axis say little.", "The remaining notes are on the crystal's structure and ground state.", "Another structure of this formula, one from the Materials Project in space group C2, lies 6 meV per atom below the crystal.", "The electrons with a U may settle in several states, and this is the lowest that a search found in this cell.", "The crystal comes out as a metal with its U, which suits insulators: a U favours moments, and an order of charges or orbitals that would open a gap can be missed."]}, "run_times": {"this_property": ["r²SCAN+U single point with electric field gradients, 2 runs (18 atoms, spin-polarised): 4.2 min (880 k-points) and 4.8 min (480 k-points) on 16 vCPUs.", "r²SCAN+U single point (18 atoms, 480 k-points, spin-polarised): 3.3 min on 16 vCPUs (AMD EPYC).", "Together these used 3.3 vCPU-hours."]}}